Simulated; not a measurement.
{"formula": "La3Rh3Si2", "space_group": "Pnma", "property": "electron–phonon coupling and superconductivity", "method": {"name": "An attempt at harmonic phonons and their coupling to the electrons by linear response in PBEsol, without spin–orbit coupling, and then at the isotropic Eliashberg equations, with an assumed μ* of 0.13, the conventional value (arXiv:cond-mat/9604124), which we take at the phonons' root mean square energy", "program": "dft", "known_error": "In our tests on 33 superconductors, which were without spin–orbit coupling, it missed the measured transition temperatures by a factor of about two on average, and 19 values of λ that are inferred from experiment by a factor of 1.4. Those runs had passed the checks that this one failed."}, "notes": ["It's in PBEsol since the DFT code's linear response in r²SCAN, as we've set it up, could have outlasted the time that we give a run."], "caution": "Some of these results are doubtful; see the notes after them.", "values": {"electron_phonon_coupling_lambda": null, "superconducting_temperature_K": null}, "structure": {"cell": {"a": 7.846, "b": 14.988, "c": 5.921}, "sites": [["La", "4c", 0.1563, 0.25, 0.1231], ["La", "8d", 0.0236, 0.1077, 0.6504], ["Rh", "4c", 0.318, 0.25, 0.5424], ["Rh", "8d", 0.1539, 0.0379, 0.1044], ["Si", "8d", 0.1341, 0.5931, 0.8604]], "relaxed_in": "r²SCAN", "starting_structure": "a calculated one from the Materials Project"}, "ground_state": {"method": "r²SCAN", "program": "dft", "energy_above_hull_meV_per_atom": 3, "magnetic_order": "none"}, "notes_on_the_results": {"notes": ["No value is given. It is a semimetal or a poor metal, with a plasma energy of 1.0 eV in PBEsol, whose few carriers depend too much on the functional and the mesh.", "The run's numbers follow all the same. They may be far off.", "The DFT code relaxed the crystal again in PBEsol, where its volume is 4.2% smaller. Linear response gave its harmonic phonons and their coupling to the electrons, on a mesh that stands for a supercell 14 Å wide. The electrons' smearing of 0.4 eV, with which the phonons were calculated, can hide a weak charge-density wave. For the sums over the Fermi surface, the phonons and their coupling were interpolated onto a much denser mesh.", "Coupling: λ = 0.43, with 0.43 states per eV per atom at PBEsol's Fermi level. The density of states is averaged over much less than 0.1 eV, and a mean over that range differs from it. The phonons that couple have a logarithmic mean of 9.1 meV and a root mean square of 13.6 meV, so λ⟨ω²⟩ = 80 meV². That product goes inversely as the mass of the atoms that move, so it weighs light atoms most, and compares the strength of scattering only between crystals of like masses. The highest phonon is 46.1 meV.", "Phonons under 8.7 meV give half of λ. By wavevector, the 42% of the zone that couples most strongly gives half. The three lowest of the 96 branches give 12%. By the atoms that move, La gives 0.21, Rh gives 0.19 and Si gives 0.04.", "Transition: the isotropic Eliashberg equations give 0.30 K with an assumed repulsion of μ* = 0.13 at the phonons' root mean square energy, 0.60 K with 0.10 and 0.12 K with 0.16. McMillan's formula gives 0.34 K, and Allen and Dynes's 0.35 K.", "The anisotropic equations, which let the gap vary over the Fermi surface as it can in a clean crystal, and follow the density of states away from the Fermi level, give 0.27 K. At a quarter of that temperature, the middle 90% of the states at the Fermi level have gaps of 0.033 to 0.049 meV, a spread of 39% of their mean. With a transition under 1 K, that spread is unsure, and isn't among the values.", "The coupling makes the electrons 1 + λ = 1.43 times as heavy, and with that their heat capacity over the temperature is γ = 11.60 mJ/(mol K²) per formula unit. The bands alone give a plasma energy of E = 1.0 eV and a Fermi speed of v = 0.13 × 10⁶ m/s, in the mean over directions. Without defects, the London penetration depth is then ħc√(1 + λ)/E = 243 nm. Mitrović's fit gives a superconducting gap of Δ = 0.0449 meV for the isotropic transition, and so a coherence length of ħv/(πΔ(1 + λ)) = 432 nm.", "With an eighth of the points on the mesh for the Fermi surface, λ comes out 2% lower, and the transition within 0.1 K. The full mesh's density of states is within 3% of the converged one. The phonons' own mesh wasn't refined. At q = (0, 0.5, 0), q = (0, 0.5, 0.5), q = (0.5, 0, 0), q = (0.5, 0, 0.5), q = (0.5, 0.5, 0) and q = (0.5, 0.5, 0.5) in the reciprocal axes of the cell that is given, where a distortion would double the primitive cell, the phonons are merely interpolated, so an instability there could be missed."]}, "run_times": {"this_property": ["PBEsol single point (32 atoms, 18 k-points): 27 s on 4 vCPUs (Intel Xeon).", "PBEsol single point (32 atoms, 140 k-points): 11 s on 16 vCPUs (AMD EPYC).", "PBEsol relaxation (32 atoms, 60 k-points, 7 steps): 48 s on 16 vCPUs (Intel Xeon).", "PBEsol DFPT electron–phonon coupling with its ground state, Boltzmann resistivity and Eliashberg equations (32 atoms, 32 k-points, 4-point q-mesh, 864-point fine k- and q-mesh): 2.7 h on 60 vCPUs (Intel Xeon).", "Together these used 161 vCPU-hours."]}}